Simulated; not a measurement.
{"material": "amorphous Hf₆₂Nb₂₃Sc₁₀Zr₅ oxide", "nominal_atomic_percent": {"Hf": 20.23, "Nb": 7.5, "O": 67.37, "Sc": 3.26, "Zr": 1.63}, "how_its_cells_were_made": "The learned potential PET-MAD-S 1.6 cooled 6 melts of about 99 atoms (starting temperature 4200 to 4400 K) at 92 to 97 K/ps, with its pressure corrected to DFT's, to 45% of their starting temperature, and then to 300 K in a few ps. VASP, in r²SCAN+rVV10 without spin, then relaxed each glass's atoms and volume at 0 K. Springs kept the hot anions from pairing. So fast a quench leaves more disorder than a real glass has, and the composition may really crystallise or unmix.", "cell": "Number 4 of 6. One cell's values scatter about the glass's.", "atoms_in_the_cell": {"Hf": 20, "Nb": 7, "O": 66, "Sc": 3, "Zr": 2}, "structure": {"method": "A learned potential's quench, last relaxed in r²SCAN+rVV10 by our DFT code.", "cubic_cell_side_angstrom": 10.763, "positions_angstrom": {"Hf": [[5.55, 10.35, 9.66], [7.25, 0.56, 4.37], [1.57, 10.6, 9.57], [4.54, 8.44, 7.09], [8.76, 10.56, 9.6], [10.68, 0.23, 3.83], [10.75, 7.37, 9.98], [2.38, 5.9, 6.81], [9.81, 4.89, 1.47], [10.64, 1.61, 7.06], [5.46, 8.17, 1.98], [9.36, 8.53, 1.96], [0.6, 6.3, 4.13], [9.79, 3.45, 4.48], [3.75, 0.76, 7.19], [4.64, 3.79, 8.98], [6.15, 5.58, 6.1], [9.68, 4.85, 7.5], [7.22, 2.23, 7.71], [3.91, 0.0, 4.01]], "Nb": [[6.57, 4.84, 2.92], [10.37, 1.87, 0.7], [10.64, 8.69, 6.77], [7.68, 4.97, 10.08], [3.38, 7.28, 9.93], [3.41, 1.72, 1.03], [7.81, 8.15, 4.58]], "O": [[5.49, 6.15, 2.14], [0.01, 10.4, 5.89], [3.5, 10.72, 9.33], [1.58, 8.8, 10.62], [6.35, 7.7, 6.55], [10.31, 5.13, 5.57], [9.43, 8.82, 10.67], [0.67, 2.23, 5.13], [6.73, 1.47, 5.98], [0.8, 5.61, 8.04], [9.67, 7.41, 3.77], [8.85, 8.56, 6.2], [8.83, 3.17, 0.66], [3.13, 3.13, 10.29], [6.53, 9.48, 4.79], [4.18, 8.88, 3.31], [8.01, 5.79, 6.9], [5.75, 4.35, 4.54], [6.26, 3.68, 10.26], [7.39, 9.34, 8.91], [3.61, 9.84, 5.9], [5.99, 4.1, 7.45], [1.9, 10.5, 3.76], [1.7, 6.18, 10.29], [2.7, 7.66, 8.02], [7.87, 5.56, 1.13], [2.97, 4.25, 7.88], [10.53, 0.91, 9.73], [0.46, 3.64, 0.45], [1.63, 1.13, 0.4], [0.3, 4.57, 3.09], [8.89, 9.87, 3.74], [5.33, 10.26, 7.58], [1.02, 7.46, 5.9], [4.81, 8.35, 9.15], [9.69, 5.5, 9.95], [0.17, 9.75, 2.15], [4.28, 5.73, 9.74], [7.13, 1.08, 9.53], [3.55, 1.69, 5.37], [3.43, 10.76, 1.8], [1.8, 7.43, 3.08], [9.81, 7.34, 8.11], [6.95, 6.43, 9.34], [7.09, 6.44, 4.38], [9.0, 1.58, 4.2], [0.21, 9.44, 8.47], [8.92, 0.82, 7.75], [0.05, 1.78, 2.48], [8.34, 3.72, 8.69], [6.0, 9.45, 0.59], [8.73, 0.67, 0.79], [8.54, 4.37, 3.19], [5.11, 1.32, 0.3], [3.7, 7.91, 0.92], [10.37, 6.86, 1.26], [6.27, 3.25, 2.08], [7.45, 8.21, 2.55], [9.13, 3.06, 6.41], [1.74, 0.89, 7.73], [5.03, 1.95, 8.22], [4.29, 6.4, 6.4], [3.17, 2.62, 2.63], [5.66, 0.79, 3.31], [0.25, 3.19, 8.25], [2.19, 5.03, 5.02]], "Sc": [[7.0, 2.03, 0.7], [7.78, 7.65, 7.95], [2.46, 3.09, 4.45]], "Zr": [[2.19, 9.03, 2.07], [1.48, 4.23, 9.49]]}}, "density": {"method": "The volume that VASP's r²SCAN+rVV10 gave after the learned potential's quench.", "known_error": "It was 4% from the measured density (root mean square) in 45 oxide glasses and dense films.", "g_per_cm3": 7.45}, "thermal_conductivity": {"method": "Calculated by the harmonic theory of Allen and Feldman, in r²SCAN+rVV10 without spin, by our plane-wave PAW DFT code. That relaxed the cell's atoms again at its volume, to 0.003 eV/Å, and found its force constants by perturbation theory, at 500 eV and Γ. They were interpolated to 4×4×4 wavevectors, with the long-ranged forces of the Born charges. A mode's diffusivity sums its couplings to the others by the heat flux, and we gave that sum's delta function a Gaussian's standard deviation of 1.2 meV, which is four spacings of the lower half of the modes. The modes have Bose–Einstein statistics, and the structure is frozen at every temperature. Anharmonicity, the long free paths of sound waves, any electrons' heat and a film's interfaces are left out.", "known_error": "It usually reads low, and it failed its check on films. For about 55 bulk oxide glasses at room temperature, it gave a median 0.8 of the measured value, and 0.65 to 1.1 for eight in ten. About a quarter of those were measured as diffusivities, which we multiplied by our own heat capacities. For 19 oxide and nitride films the median was 0.8 too, but that range was 0.5 to 1.6, and it predicted the changes between one laboratory's films no better than assuming none. In–Zn and In–Ga–Zn oxides read 0.45 to 0.75, and no oxide of Hf or Zr could be checked. Other temperatures are nearly unchecked, and the cold values can be much lower still, as Si₃N₄'s was at 100 K.", "at_300_k_w_per_m_k": 0.828, "along_x_y_and_z_at_300_k_w_per_m_k": [0.822, 0.837, 0.825], "by_temperature_w_per_m_k": {"100 K": 0.396, "150 K": 0.554, "200 K": 0.675, "250 K": 0.763, "300 K": 0.828, "400 K": 0.911, "500 K": 0.957, "600 K": 0.986}}, "dielectric_response": {"method": "Perturbation theory in r²SCAN+rVV10 by our DFT code, on a shifted 2×2×2 mesh, with the ions' part from the harmonic modes at Γ. One soft mode can dominate that part in a cell.", "known_error": "These weren't themselves checked against measurements. In 356 oxide cells both constants were a median 2% above those of a method in VASP, whose static constant erred by about 25% against measured oxides. That one was 1.6 to 1.8 times too high for five of nine films with much La or Zr, and only 0.4 to 0.6 of the four highest measured constants, those of Nb₂O₅, SrTa₂O₆, LaLuO₃ and a bismuth borate.", "electronic_dielectric_constant": 4.46, "static_dielectric_constant": 19.2, "mean_born_charges_e": {"Hf": 5.09, "Nb": 5.75, "O": -2.5, "Sc": 4.13, "Zr": 5.2}}, "run_times": ["r²SCAN+rVV10 relaxation, perturbation theory with a field and Allen–Feldman sums in our DFT code (98 atoms): 615 s on 16 vCPUs (AMD EPYC)."]}